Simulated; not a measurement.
{"formula": "Y2Ni2Ir", "space_group": "C2/c", "property": "orbital make-up of the electronic states", "method": {"name": "r²SCAN, with Löwdin's projections of the states", "program": "our DFT code", "known_error": "In our tests on 61 crystals, our DFT code and VASP agreed within 0.05 eV on a centre and 1 point on a share nine times in ten, but another choice of orbitals often changes a share by 10 to 60% of itself, and typically moves a centre by 0.1 eV, or by 0.3 for an early metal's d and 0.7 for a metal's p."}, "notes": ["Our DFT code projects the states on free atoms' orbitals, made orthogonal by Löwdin's method, and our own script averages over energy, so counts and shares are approximate.", "A shell's centre is the mean energy of the middle 80% of its filled states, over all its element's atoms, and its marks are the means around their 10% and 90% points. Its count includes its share of the bonds, so a formally empty shell has one too.", "Energies are from the Fermi level, and states are counted down to −12 eV, or −17 for Y 4d. A shell may have gaps between its marks, so its centre is a mean and needn't be a level. Weight in a distant band can pull a mark far out, and the centre too.", "Densities of states are of both spins, and are converged to about 5%, except beside narrow peaks and in dips. Those at the Fermi level are averaged over about 0.1 eV, so beside a steep edge they take in its tail.", "The rest of the states lies in shells that aren't named, such as most elements' outer s, or in no orbital, as between the atoms. Most metals' empty p shells aren't projected on, so their neighbours' counts and shares take in part of that weight.", "The d shell of Y is wide enough to take in part of the neighbours' states, so its weight in the filled states and at the Fermi level can be too high.", "These states are calculated without spin–orbit coupling, which would split Ir 5d."], "structure": {"cell": {"a": 8.76, "b": 5.274, "c": 7.96, "beta": 103.69}, "sites": [["Y", "8f", 0.1502, 0.1292, 0.1522], ["Ni", "8f", 0.1286, 0.3751, 0.4995], ["Ir", "4e", 0, 0.6565, 0.25]], "relaxed_in": "r²SCAN", "starting_structure": "a calculated one from the Alexandria database"}, "values": {"filled_shells": {"Y 4d": {"electrons_per_atom": 2.1, "centre_eV": -2.52, "lower_mark_eV": -4.5, "upper_mark_eV": -0.5}, "Ni 3d": {"electrons_per_atom": 8.9, "centre_eV": -1.93, "lower_mark_eV": -3.4, "upper_mark_eV": -0.8}, "Ir 5d": {"electrons_per_atom": 8.1, "centre_eV": -2.81, "lower_mark_eV": -4.1, "upper_mark_eV": -0.8}}, "states_at_the_fermi_level_per_eV_per_atom": 0.62, "mean_states_per_eV_per_atom_in_ranges_from_the_fermi_level": {"−1.5 to 0 eV": 1.2, "−0.3 to 0 eV": 0.64, "0 to 0.3 eV": 0.68, "0 to 1.5 eV": 0.76}, "shares_at_the_fermi_level_percent": {"Y 4d": 37, "Ni 3d": 31, "Ir 5d": 15, "the rest": 17}, "states_at_the_fermi_level_per_eV_per_atom_of_its_element": {"Y 4d": 0.57, "Ni 3d": 0.48, "Ir 5d": 0.48}}, "ground_state": {"method": "r²SCAN", "program": "our DFT code", "energy_above_hull_meV_per_atom": 38, "magnetic_order": "none"}, "notes_on_the_results": {"notes": ["Within 1.5 eV of the Fermi level the density of states, per eV and atom and averaged over about 0.1 eV, is highest (1.92) at the lower end of that range. Within 1.5 eV of the Fermi level it is lowest (0.59) at −0.05 eV."]}, "run_times": {"this_property": ["Our DFT code, r²SCAN single point with density of states (10 atoms, 320 k-points, 2,025-point k-mesh for the density of states): 44 s on 16 vCPUs (AMD EPYC)."]}}